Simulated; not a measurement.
{"formula": "KBaYSi2O7", "space_group": "P2_1/c", "property": "effective masses", "method": {"name": "r²SCAN without spin–orbit coupling or phonons, as the bare bands' conductivity masses, averaged over each edge's carriers at 300 K", "program": "The DFT code and BoltzTraP2 26.3.1", "known_error": "In our tests against HSE06 with spin–orbit coupling, r²SCAN's mean masses were 8% off for the electrons of 12 semiconductors and 13% off for the holes of nine, which were mostly too light."}, "notes": ["A carrier's mass is the harmonic mean over directions.", "The distance to the next band is the least at one k-point, among the states within 0.1 eV of the edge.", "The remaining notes are on the crystal's structure and ground state.", "The gap in r²SCAN is typically 20 to 30% too narrow, by our tests."], "structure": {"cell": {"a": 9.78, "b": 5.729, "c": 14.237, "beta": 117.01}, "sites": [["K", "4e", 0.0041, 0.2347, 0.1351], ["Ba", "4e", 0.4648, 0.2309, 0.328], ["Y", "4e", 0.2612, 0.2406, 0.5218], ["Si", "4e", 0.171, 0.7447, 0.1464], ["Si", "4e", 0.3265, 0.7287, 0.3786], ["O", "4e", 0.0088, 0.2404, 0.4361], ["O", "4e", 0.1777, 0.7029, 0.7638], ["O", "4e", 0.2577, 0.0013, 0.6513], ["O", "4e", 0.2639, 0.5395, 0.6271], ["O", "4e", 0.2998, 0.0347, 0.9083], ["O", "4e", 0.3239, 0.5807, 0.9612], ["O", "4e", 0.4798, 0.7431, 0.3613]], "relaxed_in": "r²SCAN", "starting_structure": "a measured one from the Crystallography Open Database"}, "values": {"electron_mass_mₑ": 0.52, "electron_masses_by_direction_mₑ": {"at 19° from the normal to the ab plane": 0.48, "at 19° from a": 0.54, "along b": 0.55}, "electron_density_of_states_mass_mₑ": 0.51, "effective_density_of_conduction_states_at_300_K_per_cm3": 9.2e+18, "conduction_bottom_at": "Γ", "distance_to_the_next_conduction_band_eV": 0.7, "hole_mass_mₑ": 2.9, "hole_masses_by_direction_mₑ": {"along b": 2.1, "at 6° from a": 2.4, "at 6° from the normal to the ab plane": 6.4}, "hole_density_of_states_mass_mₑ": 2.7, "effective_density_of_valence_states_at_300_K_per_cm3": 1.1e+20, "valence_top_at": "Γ", "distance_to_the_next_valence_band_eV": 0.0}, "ground_state": {"method": "r²SCAN", "program": "dft", "energy_above_hull_meV_per_atom": 0, "magnetic_order": "none"}, "run_times": {"this_property": ["r²SCAN single point with band energies, 5 runs (48 atoms, 18 k-points): from 24 s (bands at 28 k-points) to 2.5 min (bands at 320 k-points) on 16 vCPUs (AMD EPYC), summing to 7.0 min.", "BoltzTraP2, band interpolation and Boltzmann transport (48 atoms, 16 bands, 316 irreducible k-points): 6 s on 4 vCPUs (Intel Xeon).", "Together these used 1.9 vCPU-hours."]}}